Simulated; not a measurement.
{"formula": "Nb4VIr5", "space_group": "P4/mmm", "property": "electric field gradients and quadrupole couplings", "method": {"name": "r²SCAN", "program": "dft", "known_error": "These runs use the DFT code's usual PAW data, as the ground state did."}, "notes": ["The gradients are for atoms at rest. Vzz is the tensor's principal value of largest size. A coupling is the size of eQVzz/h, for the isotope's tabulated quadrupole moment Q (Stone, IAEA, INDC(NDS)-0833, 2021). A site's number counts its element's sites in the structure's order.", "Spin–orbit coupling is left out, which can move the gradients at and beside Ir. In our tests it moved some heavy elements' by next to nothing, and Bi's in Bi₂Se₃ by over half.", "The remaining notes are on the crystal's structure and ground state.", "r²SCAN can give a metal moments that are too large, or that the real one lacks, and can choose the wrong order."], "caution": "Some of these results are doubtful; see the notes after them.", "values": {"sites": {"Nb1": {"Vzz_1e21_V_per_m2": -1.74, "asymmetry": 0.2, "isotope": "93Nb", "quadrupole_coupling_size_MHz": 13.5, "highest_NQR_line_MHz": 2.24}, "Nb2": {"Vzz_1e21_V_per_m2": -1.27, "asymmetry": 0.01, "isotope": "93Nb", "quadrupole_coupling_size_MHz": 9.84, "highest_NQR_line_MHz": 1.64}, "V": {"Vzz_1e21_V_per_m2": 1.89, "asymmetry": 0.56, "isotope": "51V", "quadrupole_coupling_size_MHz": 2.37, "highest_NQR_line_MHz": 0.492}, "Ir1": {"Vzz_1e21_V_per_m2": 11.7, "asymmetry": 0.07, "Vzz_axis": "along c", "isotope": "191Ir", "quadrupole_coupling_size_MHz": 230, "highest_NQR_line_MHz": 115}, "Ir2": {"Vzz_1e21_V_per_m2": 5.36, "asymmetry": 0.09, "Vzz_axis": "along c", "isotope": "191Ir", "quadrupole_coupling_size_MHz": 106, "highest_NQR_line_MHz": 52.9}, "Ir3": {"Vzz_1e21_V_per_m2": 4.86, "asymmetry": 0.24, "Vzz_axis": "along c", "isotope": "191Ir", "quadrupole_coupling_size_MHz": 95.9, "highest_NQR_line_MHz": 48.4}}}, "structure": {"cell": {"a": 2.846, "c": 19.028}, "sites": [["Nb", "2g", 0, 0, 0.1938], ["Nb", "2g", 0, 0, 0.3977], ["V", "1a", 0, 0, 0], ["Ir", "1d", 0.5, 0.5, 0.5], ["Ir", "2h", 0.5, 0.5, 0.0873], ["Ir", "2h", 0.5, 0.5, 0.2958]], "relaxed_in": "r²SCAN", "starting_structure": "a calculated one from the Alexandria database"}, "ground_state": {"method": "r²SCAN", "program": "dft", "energy_above_hull_meV_per_atom": 8, "magnetic_order": "antiferromagnetic", "kind_of_order_is_decided_in_this_method": false}, "notes_on_the_results": {"notes": ["At Ir2, a coarser mesh of k-points changes the gradient by 11%.", "At Ir3, a coarser mesh of k-points changes the gradient by 7%.", "By Löwdin's projections in the DFT code, Ir1's d orbitals hold 7.92 electrons, and dxy + dx²−y² − (dxz + dyz)/2 − dz² is 0.00, with z along the axis of Vzz; Ir2's d orbitals hold 7.93 electrons, and dxy + dx²−y² − (dxz + dyz)/2 − dz² is −0.04, with z along the axis of Vzz; Ir3's d orbitals hold 7.91 electrons, and dxy + dx²−y² − (dxz + dyz)/2 − dz² is +0.01, with z along the axis of Vzz. These counts move charge from anions to cations, so they compare only between sites with like neighbours, and to about 0.03 electron. A positive imbalance makes Vzz more positive, but uneven p orbitals, which aren't counted, often outweigh it.", "The gradient at Ir1, Ir2 and Ir3 is less sure than the known error says.", "At Nb1, Nb2 and V, a coarser mesh of k-points may change the gradient by up to a quarter, or by 0.04 × 10²¹ V/m² where it is small.", "The gradients are those of the magnetic state, whose order, uneven filling of the orbitals or slight distortion can give a site a gradient or an asymmetry that the structure's symmetry forbids. Where it makes a site's atoms differ, the largest is given. Vzz runs from +11.0 to +11.7 at Ir1, from +4.90 to +5.36 at Ir2 and from +4.01 to +4.86 at Ir3. An NQR line leaves out the hyperfine field of that order, which would split it.", "The remaining notes are on the crystal's structure and ground state.", "The magnetic order is undecided, since the lowest states are too close to rank with confidence.", "In its magnetic order, a distortion shifts atoms by up to 0.05 Å, which is averaged out in the structure that is given."]}, "run_times": {"this_property": ["r²SCAN single point with electric field gradients (40 atoms, 156 k-points, spin-polarised): 7.4 min on 16 vCPUs (Intel Xeon).", "r²SCAN single point with electric field gradients on a coarser k-mesh as a check (40 atoms, 96 k-points, spin-polarised): 4.6 min on 16 vCPUs (Intel Xeon).", "r²SCAN single point (40 atoms, 144 k-points, spin-polarised): 6.2 min on 16 vCPUs (AMD EPYC).", "Together these used 4.8 vCPU-hours."]}}